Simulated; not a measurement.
{"formula": "LuNi4B", "space_group": "P6/mmm", "property": "dilute substitutional solute", "of": {"solute": "Y"}, "method": {"name": "r²SCAN supercell, relaxed in a fixed cell and corrected for its strain", "program": "dft", "known_error": "In pure non-magnetic metals, plain r²SCAN missed 22 measured heats of solution by 0.13 eV on average and up to 0.5, 32 changes of volume by 0.6 Å³ and up to 3.8, with transition metals' the worst, and 18 bindings with a vacancy by 0.07 eV and up to 0.2, and all three heats at saturation were 0.3 to 0.7 eV too high; no compound was checked."}, "notes": ["One atom of Y took the place of one of Lu or Ni or B in a supercell of 96 atoms that repeats every 9.8 Å, and the atoms were relaxed in the fixed cell. Each of five unlike sites was calculated.", "An element's sites are numbered in the order in which the structure lists them."], "structure": {"cell": {"a": 4.883, "c": 6.868}, "sites": [["Lu", "1a", 0, 0, 0], ["Lu", "1b", 0, 0, 0.5], ["Ni", "2c", "1/3", "2/3", 0], ["Ni", "6i", 0.5, 0, 0.2906], ["B", "2d", "1/3", "2/3", 0.5]], "relaxed_in": "r²SCAN", "starting_structure": "a calculated one from the Materials Project"}, "values": {"replaces": "Lu", "site": ["Lu", "1a", 0, 0, 0], "heat_of_solution_from_its_element_eV": -1.86, "chemical_potential_of_the_replaced_atom_for_that_heat_from_its_element_eV": -1.89, "heat_of_solution_at_saturation_eV": -0.09, "change_of_volume_Å3_per_solute_atom": 1.9}, "ground_state": {"method": "r²SCAN", "program": "dft", "energy_above_hull_meV_per_atom": 0, "magnetic_order": "none"}, "notes_on_the_results": {"notes": ["Its heat of solution on Lu1 is −1.86 eV, counted from hcp Y (space group P6_3/mmc, ferromagnetic in r²SCAN, unlike the real metal; the moments lower that metal by about 40 meV per Y atom), so dissolving it gives off heat. That is for the growth of the host that favours the solute most, with a chemical potential, counted from the element at 0 K, of −1.89 eV for Lu, in equilibrium with elemental Ni and solid Lu₂Ni₂₁B₆ from the Materials Project. The heat would be −1.66 eV on Lu2, 0.70 eV on Ni1, 2.60 eV on Ni2 and 4.31 eV on B, in the growth that favours each. So those differences needn't be site preferences. The Y prefers the site of Lu1 to that of Ni1 by 2.86 eV where the host is grown poorest in Lu, the site of Lu1 to that of Ni1 by 1.68 eV where it is poorest in Ni, and the site of Lu1 to that of Ni1 by 2.31 eV where it is poorest in B. At saturation the heat on Lu1 is −0.09 eV, with chemical potentials, counted from the elements at 0 K, of −0.82 eV for Y and −0.94 eV for Lu, in equilibrium with solid YNi₄B from the Materials Project. With little or no cost even then, it may dissolve far beyond the dilute limit, or form a compound that isn't listed.", "With the Y on Lu1, relaxing moves the nearest atoms: 18 Ni by 0.01 Å outwards on average. The Y stays on the site, and as nearest neighbours has 18 Ni at 2.85 to 3.16 Å. By the cell's stress and the host's bulk modulus, each atom of Y would swell the crystal by 1.9 Å³, or 16% of a mean atom's volume. This state has no moments, and no run started with one on the solute.", "On Lu2 the Y would change the volume by +2.0 Å³, and has 6 B at 2.83 Å and 12 Ni at 2.85 Å. On Ni1 it would change the volume by +16.4 Å³, and has 9 Ni at 2.59 to 2.77 Å and 3 Lu at 3.07 Å. On Ni2 it would change the volume by +17.3 Å³, ends 0.61 Å off the site, and has 6 Ni at 2.40 to 2.60 Å and 2 B at 2.58 Å. On B it would change the volume by +23.5 Å³, and has 6 Ni at 2.35 Å and 3 B at 2.68 Å.", "No site between the atoms was calculated. Each cell was relaxed again after the Y had been pushed 0.3 Å off its place, so that no symmetry could hold it. That gained no more than 0.02 eV. A lower form may still have been missed. Zero-point motion and the entropy of vibrations are left out."]}, "run_times": {"this_property": ["Choice of a supercell: 2 s on 16 vCPUs (Intel Xeon).", "r²SCAN single point, 3 runs (12 atoms, 1,440 k-points): 38 to 42 s each on 4 vCPUs (Intel Xeon), summing to 2.0 min.", "r²SCAN single point, 10 runs (96 atoms): from 91 s (18 k-points, spin-polarised) to 13 min (180 k-points) on 16 vCPUs (Intel Xeon), summing to 46 min.", "r²SCAN relaxation in a fixed cell, 15 runs (96 atoms, 18 k-points): from 44 s (4 steps) to 6.1 min (5 steps) on 16 vCPUs (Intel Xeon), summing to 44 min.", "Together these used 24 vCPU-hours.", "Its runs, timed or not, include those on the perfect crystal, but not any shared ones behind its elements' energies and its competing phases."]}}